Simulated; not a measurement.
{"formula": "Ca3ZnO4", "space_group": "P4/mmm", "property": "surface energy and band edges", "of": {"face": "(1 1 1)", "termination": "half a plane of CaO, with CaO at 0.61 Å and ZnO at 1.14 Å beneath it as cut"}, "method": {"name": "r²SCAN on a slab, with HSE06 for the band edges that are marked so", "program": "dft", "known_error": "In our tests on ten faces, ionisation energies were on average 0.4 eV off in HSE06 and 0.8 in r²SCAN, and up to 1.1 and 1.7 too low (MgO), and seven faces' affinities 0.3 and 0.4 eV off on average, and up to 0.9 and 1.2; the surface energy is untested."}, "notes": ["The band edges are the crystal's own, and leave out the face's states in the gap.", "The cut leaves half of one plane on each side, and a face that ends in a whole plane can have very different values.", "The cut breaks 17.8 Ca–O (2.36 to 2.46 Å) and 4.5 Zn–O (2.36 Å) bonds per nm², for the two new faces together.", "The slab is bare and stoichiometric. A learned potential (PET-OMat) chose its cut and starting positions, from which r²SCAN relaxed it, with its middle held. A reconstruction may have been missed.", "The remaining notes are on the crystal's structure and ground state.", "The gap in r²SCAN is typically 20 to 30% too narrow, by our tests."], "caution": "Some of these results are doubtful; see the notes after them.", "structure": {"cell": {"a": 3.335, "c": 9.232}, "sites": [["Ca", "1a", 0, 0, 0], ["Ca", "2h", 0.5, 0.5, 0.263], ["Zn", "1b", 0, 0, 0.5], ["O", "1c", 0.5, 0.5, 0], ["O", "1d", 0.5, 0.5, 0.5], ["O", "2g", 0, 0, 0.2666]], "relaxed_in": "r²SCAN", "starting_structure": "a calculated one from the Alexandria database", "slab": {"atoms": 128, "thickness_A": 18.3, "surface_cell": {"a": 4.72, "b": 19.06, "gamma": 90.0}}}, "values": {"surface_energy_J_per_m2": null, "ionisation_energy_eV": 4.25, "electron_affinity_eV": 1.25, "ionisation_energy_hse06_eV": 4.87, "electron_affinity_hse06_eV": 0.9, "gap_at_face_eV": 2.58, "filled_surface_states_above_valence_top_eV": 0.42, "tensile_surface_stress_averaged_over_directions_N_per_m": 0.3, "outer_atoms_move_out_from_slab_middle_A": {"Ca": 0.07, "O": 0.06}}, "ground_state": {"method": "r²SCAN", "program": "dft", "energy_above_hull_meV_per_atom": 84, "magnetic_order": "none"}, "notes_on_the_results": {"notes": ["Relaxed in a learned potential, the crystal would itself distort in this face's cell. That may have lowered the surface energy by up to 0.08 J/m², so it isn't given as a value. The slab's free planes may have distorted too, so its other values are less sure.", "The surface stress isn't converged with thickness: a thinner slab gives 0.5 N/m.", "Another cut of this face, which the learned potential puts about as low or lower, wasn't calculated to the end or failed a check."]}, "run_times": {"this_property": ["The learned potential PET-OMat, first guess at the structure, which DFT may not use (8 atoms): 14 s on 4 vCPUs (AMD EPYC).", "The learned potential PET-OMat, screening and relaxations of candidate slabs, 4 runs (at most 128 atoms): from 47 s (1 face) to 4.5 min (14 faces) on 16 vCPUs, summing to 7.9 min.", "r²SCAN single point, 11 runs (cell with vacuum): from 13 s (40 atoms, 10 k-points) to 64 s (128 atoms, 10 k-points) on 16 vCPUs (AMD EPYC), summing to 6.9 min.", "r²SCAN single point, 7 runs: from 8 s (8 atoms, 165 k-points) to 54 s (40 atoms, 9 k-points, cell with vacuum) on 4 vCPUs (AMD EPYC), summing to 3.0 min.", "r²SCAN relaxation in a fixed cell, 8 runs (cell with vacuum): from 24 s (40 atoms, 8 k-points, 5 steps) to 93 s (88 atoms, 6 k-points, 9 steps) on 16 vCPUs (AMD EPYC), summing to 5.7 min.", "r²SCAN single point with band energies, 4 runs (cell with vacuum): from 47 s (64 atoms, 10 k-points, bands at 18 k-points) to 2.4 min (128 atoms, 10 k-points, bands at 13 k-points) on 16 vCPUs (AMD EPYC), summing to 6.0 min.", "r²SCAN single point with band energies, 2 runs (8 atoms, bands at 1 k-point): 5 s (50 k-points) and 6 s (72 k-points) on 4 vCPUs (AMD EPYC).", "HSE06 single point with band energies (8 atoms, 50 k-points, bands at 3 k-points): 7 s on 16 vCPUs (AMD EPYC).", "HSE06 single point, 4 runs (cell with vacuum): from 54 s (40 atoms, 6 k-points) to 2.0 min (80 atoms, 3 k-points) on 16 vCPUs (AMD EPYC), summing to 5.0 min.", "Together these used 8.6 vCPU-hours.", "These runs were for 4 cuts of its faces together."]}}